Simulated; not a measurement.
{"formula": "CaMgAu", "space_group": "Pnma", "property": "barrier to an atom's migration", "of": {"atom": "Au", "mechanism": "interstitial", "path": "the easiest that leads in all three directions"}, "method": {"name": "r²SCAN in a supercell, on paths from nudged elastic bands in the learned potential PET-MAD", "program": "The DFT code, with UPET 0.3.1 and ASE 3.30 for the paths", "known_error": ""}, "notes": ["The barrier is the least energy, above the lowest form of one isolated interstitial, at which the hops that were found join into one network in three directions. The energy to make the interstitial, its binding to other defects, and zero-point motion are left out.", "The supercell has 48 atoms and repeats every 11.4 Å, with the crystal's lattice held. The interstitial is neutral, since the crystal is a metal.", "The potential's own figures, the hops' lengths, the neighbours at the saddle and the size corrections come from structures that the learned potential PET-MAD relaxed and DFT didn't. The potential was trained on r²SCAN.", "Each energy has its own size correction, for the strain between the defect and its periodic copies, which the potential finds in a cell of 288 atoms.", "The search follows a limited number of forms and hops, and can miss a lower path.", "Fixed settings of the search for hops, unless a run says otherwise: BFGS relaxes the defect's forms to 0.015 eV/Å or for 150 steps, whichever comes first. Each hop is first relaxed halfway along, in up to 5 of the roomiest ways past the atoms in between. Only hops that may bear on a barrier, and a few more, get a band, by one of those ways. Another way gets one only if its middle lies below that band's top, so a lower way can be missed. A band starts with 5 to 9 images between its ends, and has springs of 1 eV/Å² and the improved tangent. FIRE moves it to 0.3 eV/Å or for 25 steps, and then, with its top image climbing and looser limits for the others, to 0.04 eV/Å or for 80 steps. A band that passes a resting place is split there. A top image that hasn't settled is then moved on its own, by BFGS. A hop is given up if its ends relax to other places, if over 0.12 eV/Å is left on its top image, or if an atom jumps over 2.2 Å between images. In a larger cell BFGS relaxes each form and saddle to 0.01 eV/Å or for 110 steps, with a saddle kept from moving along its unstable mode, or along its band if none is found. It counts as lost there if its fastest atom's distance to one of its 4 nearest neighbours changes by over 0.3 Å. Any band still running 120 minutes into the search is stopped, and so is any relaxation at 180 minutes.", "Fixed settings of the denser bands in PET-MAD: up to 12 hops that still have no saddle, and may decide the easiest path or the barrier that was asked for, get such bands from two starts, and keep the lower. Those have 7 to 35 images between their ends, whatever number the run has set, and springs of 5 eV/Å². FIRE moves them whole for up to 250 steps, and only then do their top images climb, by BFGS. They are given up 220 minutes into the search, and in this potential the search's other two limits on time are 180 minutes longer than usual.", "Fixed settings of DFT's correction of a hop: it takes up to 10 quasi-Newton steps, which start from the potential's force constants and move no atom over 0.2 Å. They end once the next is predicted to change the energy by under 0.02 eV, or 0.06 after the last that is allowed, and that change is added. A saddle whose first forces reach 0.15 eV/Å (rms) is also tested by a step off it, if any step is left.", "The values leave out spin–orbit coupling."], "caution": "Some of these results are doubtful; see the notes after them.", "structure": {"cell": {"a": 7.419, "b": 4.383, "c": 8.677}, "sites": [["Ca", "4c", 0.0347, 0.25, 0.1748], ["Mg", "4c", 0.1374, 0.25, 0.5613], ["Au", "4c", 0.2662, 0.25, 0.8737]], "relaxed_in": "r²SCAN", "starting_structure": "a calculated one from the Materials Cloud three-dimensional crystals database, as copied in the data set Massive Atomic Diversity"}, "values": {"barrier_in_all_three_directions_eV": 0.6, "hops_calculated_in_DFT": [{"between": "form A and form A", "length_Å": 3.48, "saddle_above_the_lowest_form_eV": 0.6}, {"between": "form A and form B", "length_Å": 2.93, "direction": "along ⟨120⟩", "saddle_above_the_lowest_form_eV": 0.68}, {"between": "form B and form B", "atoms_move_by_Å": [3.0, 2.4], "saddle_above_the_lowest_form_eV": 0.73}], "neighbours_of_the_moving_atom": {"at_the_limiting_saddle": "2 Ca at 2.57 Å, 2 Au at 2.74 Å and 2 Mg at 2.81 Å", "nearest_other_atom_there": "Ca at 3.48 Å", "nearest_Ca_there_had_they_not_moved": "1.89 Å"}, "size_correction_in_the_barrier_eV": -0.05, "by_the_learned_potential_alone": {"barrier_in_all_three_directions_eV": 0.55, "energies_along_the_limiting_hop_without_size_correction_eV": [0.0, 0.13, 0.33, 0.47, 0.6, 0.47, 0.33, 0.14, 0.0], "limiting_hop_bows_by_Å": 0.2}}, "ground_state": {"method": "r²SCAN", "program": "dft", "energy_above_hull_meV_per_atom": 0, "magnetic_order": "none"}, "notes_on_the_results": {"notes": ["As the potential relaxes it, without DFT, the interstitial can rest in several forms. Form A is at (0.05, 0.75, 0.15), with 2 Mg at 2.58 to 2.79 Å, 2 Au at 2.66 to 2.71 Å and 3 Ca at 2.68 to 2.91 Å. Form B, which is 0.22 eV higher, is at (0.31, 0.25, 0.15), with 3 Mg at 2.57 to 2.92 Å, 2 Ca at 2.67 Å and 3 Au at 2.73 to 2.98 Å.", "For the lowest interstitial, the limiting saddle and the other saddles, DFT's energy is that of a structure which the potential relaxed and DFT didn't, since DFT's forces on it were already small. The path also needs 1 other kind of hop, with a lower saddle, which this calculation left to the potential.", "On the potential's interstitial and saddle, r²SCAN found forces of 0.03 eV/Å (rms), for which the change from relaxing, under 0.02 eV, was only estimated.", "Of 22 candidate hops, the potential has a finished band for 18. The search dropped 4 of the 22 beforehand, for lying over about 5 eV halfway or for sliding to another resting place. With no correction for the cell's size, it has the limiting hop's top at 0.60 eV. The lowest hops that this calculation left to the potential are one from form A to form B, in which 2 atoms move together, by 2.40 and 2.37 Å, with its top at 0.32 eV; one from form A to form A, in which 2 atoms move together, by 2.37 and 2.36 Å, at 0.32 eV; one from form A to form B, in which 2 atoms move together, by 2.40 and 2.36 Å, at 0.41 eV.", "The easiest path, which crosses the crystal along a, takes 0.39 eV, by a calculation that rests partly on structures which only the potential relaxed.", "In the supercell the potential has 0.32 eV for the saddle that limits its own easiest path, and on the same structures, with no atom moved, a second potential, PET-OMat, has 0.29 eV."]}, "run_times": {"this_property": ["The learned potential PET-MAD, relaxations and nudged elastic bands for an interstitial's hops, then single points of the smaller cell in PET-OMat (49 atoms, at least 18 paths, minima and saddles relaxed again with 289 atoms): 31 min on 16 vCPUs (AMD EPYC).", "The learned potential PET-MAD, finite-difference Hessian to precondition DFT's steps, 4 runs (49 atoms): 45 to 53 s each on 4 vCPUs (AMD EPYC), summing to 3.3 min.", "r²SCAN single point, 4 runs (49 atoms, 4×4×4 k-mesh): 1.9 to 4.1 min each on 16 vCPUs (Intel Xeon), summing to 11 min.", "Together these used 11 vCPU-hours."]}}